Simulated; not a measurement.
{"formula": "Sr2CaTi3O9", "space_group": "P1", "property": "relaxed structure and formation energy", "method": {"name": "r²SCAN", "program": "dft", "known_error": "On oxides and halides in our tests, it missed measured formation enthalpies by 0.07 eV per atom and volumes by 1% on average. Its competing phases and elements may have used any of our builds. Put on one zero, their energies agreed within 0.13 meV per atom in nine of ten, but about one magnetic run in fifty ended in another state."}, "notes": ["DFT took every step of the relaxation. No distortion of lower symmetry was looked for, except any that an order of spins or orbitals brings, so the crystal may be unstable against one.", "The hull is built from a list of measured and predicted phases of these elements, in the same method. Most of those were relaxed by a learned potential and then loosely by DFT, which in a few left the potential's cell as it was.", "In our tests the cohesive energies of 22 transition metals missed by 0.4 eV per atom on average, and a compound carries its elements' errors in proportion.", "A label such as Sr1 counts that element's sites, in the structure's order.", "The formation energy is relative to fcc Sr (ferromagnetic in r²SCAN, unlike the real metal; the moments lower that metal by about 8 meV per Sr atom), fcc Ca, ω-Ti (lower in r²SCAN than its usual form) and O₂ molecules.", "The gap in r²SCAN is typically 20 to 30% too narrow, by our tests."], "caution": "Some of these results are doubtful; see the notes after them.", "values": {"formation_energy_eV_per_atom": -3.44, "energy_above_hull_meV_per_atom": 12, "cohesive_energy_eV_per_atom": 6.46, "band_gap_eV": 2.61, "density_g_per_cm3": 4.75, "volume_Å3_per_atom": 11.73, "magnetic_order": "none", "dimensions_of_bonding": 3, "is_polar": true, "nearest_neighbours_Å": {"Ti–O": 1.87, "Ca–O": 2.42, "Sr–O": 2.5}, "neighbours": {"Sr1, Sr2, Sr3, Sr4, Sr5, Sr6, Sr7 and Sr8": "12 O at 2.50 to 3.11 Å [SrO₁₂ cuboctahedron]", "Ca1": "9 O (8 at 2.42 to 2.61 and 1 at 3.02 Å) [3 more O at 3.13 Å]", "Ca2 and Ca4": "12 O (8 at 2.43 to 2.72 and 4 at 3.05 to 3.13 Å) [distorted CaO₁₂ cuboctahedron]", "Ca3": "12 O at 2.43 to 3.10 Å [CaO₁₂ cuboctahedron]", "Ti1, Ti2, Ti3, Ti4, Ti5, Ti6, Ti7, Ti8, Ti9, Ti10, Ti11 and Ti12": "6 O at 1.87 to 2.08 Å [TiO₆ octahedron, uneven bonds, angles 85 to 95°]", "O1, O14 and O15": "2 Ti at 1.91 to 1.99 Å (160 to 163° apart), 2 Sr (1 at 2.53 to 2.54 and 1 at 2.84 to 2.99 Å) and 2 Ca (1 at 2.43 to 2.60 and 1 at 3.08 to 3.12 Å)", "O2 and O35": "2 Ti at 1.91 to 1.99 Å (163 to 164° apart), 2 Sr at 2.52 to 2.85 Å and 2 Ca (1 at 2.49 to 2.61 and 1 at 3.03 to 3.08 Å)", "O3, O4, O5 and O6": "2 Ti at 1.89 to 2.01 Å (162 to 164° apart), 3 Sr at 2.52 to 2.81 Å and 1 Ca at 3.07 to 3.10 Å", "O7, O8, O9, O10, O21, O22, O23, O24, O25, O26, O27 and O28": "2 Ti at 1.87 to 2.08 Å (164 to 173° apart), 3 Sr at 2.53 to 3.09 Å and 1 Ca at 2.51 to 2.72 Å", "O11 and O12": "2 Ti at 1.87 to 2.05 Å (160 to 161° apart), 2 Sr at 2.50 to 2.72 Å and 1 Ca at 2.70 to 2.71 Å", "O13": "2 Ti at 1.94 Å (154° apart) and 4 Ca (1 at 2.42, 1 at 2.43 and 2 at 3.13 Å)", "O16, O17, O18, O31, O32 and O33": "2 Ti at 1.96 to 1.99 Å (163 to 167° apart) and 4 Sr at 2.51 to 3.00 Å", "O19, O20, O29 and O30": "2 Ti at 1.88 to 2.07 Å (161 to 166° apart), 2 Ca at 2.49 to 2.58 Å and 2 Sr at 2.81 to 3.11 Å", "O34": "2 Ti at 1.94 Å (162° apart), 3 Ca (1 at 2.47, 1 at 2.56 and 1 at 3.05 Å) and 1 Sr at 2.87 Å", "O36": "2 Ti at 1.92 and 1.93 Å (160° apart), 3 Ca (1 at 2.45, 1 at 3.02 and 1 at 3.07 Å) and 1 Sr at 2.66 Å"}, "shortest_distances_of_other_pairs_Å": {"Ca–Ti": 3.23, "Sr–Ti": 3.29, "Ti–Ti": 3.77, "Sr–Ca": 3.8, "Ca–Ca": 3.85, "Sr–Sr": 3.87}, "lowest_mixture_of_other_formulas": [{"formula": "SrTiO3", "space_group": "I4/mcm", "share_of_atoms": 0.667, "formation_energy_eV_per_atom": -3.454, "structure_is_from": "the Materials Project"}, {"formula": "CaTiO3", "space_group": "Pnma", "share_of_atoms": 0.333, "formation_energy_eV_per_atom": -3.447, "structure_is_from": "the Materials Project"}], "energy_above_that_mixture_meV_per_atom": 12}, "structure": {"cell": {"a": 5.504, "b": 9.497, "c": 13.463, "alpha": 89.61, "beta": 89.86, "gamma": 89.89}, "sites": [["Sr", "1a", 0, 0, 0], ["Sr", "1a", 0, 0.6653, 0.6675], ["Sr", "1a", 0.4987, 0.168, 0.169], ["Sr", "1a", 0.4994, 0.5019, 0.5006], ["Sr", "1a", 0.4984, 0.8313, 0.8352], ["Sr", "1a", 0.994, 0.673, 0.1739], ["Sr", "1a", 0.9946, 0.006, 0.5075], ["Sr", "1a", 0.9987, 0.3331, 0.3344], ["Ca", "1a", -0.0064, 0.3467, 0.8478], ["Ca", "1a", 0.4999, 0.5125, 0.0134], ["Ca", "1a", 0.5013, 0.8457, 0.3468], ["Ca", "1a", 0.5044, 0.1796, 0.6811], ["Ti", "1a", 0.0014, 0.0037, 0.2565], ["Ti", "1a", 0.0015, 0.6723, 0.4226], ["Ti", "1a", 0.0044, 0.0088, 0.7556], ["Ti", "1a", 0.0047, 0.3362, 0.592], ["Ti", "1a", 0.4955, 0.1763, 0.9212], ["Ti", "1a", 0.4966, 0.5076, 0.2557], ["Ti", "1a", 0.4969, 0.838, 0.0908], ["Ti", "1a", 0.4964, 0.1713, 0.4254], ["Ti", "1a", 0.496, 0.5009, 0.7584], ["Ti", "1a", 0.497, 0.841, 0.5904], ["Ti", "1a", 1.0004, 0.339, 0.0879], ["Ti", "1a", 1.0003, 0.6702, 0.9226], ["O", "1a", 0.2206, 0.2331, 0.9974], ["O", "1a", 0.2212, 0.5854, 0.8218], ["O", "1a", 0.2249, 0.5659, 0.3335], ["O", "1a", 0.2252, 0.9209, 0.1555], ["O", "1a", 0.2238, 0.2538, 0.4881], ["O", "1a", 0.2251, 0.8969, 0.6666], ["O", "1a", 0.2583, 0.0933, 0.3207], ["O", "1a", 0.2587, 0.7292, 0.5033], ["O", "1a", 0.2566, 0.3959, 0.1695], ["O", "1a", 0.2569, 0.7596, 0.9877], ["O", "1a", 0.2672, 0.0577, 0.8356], ["O", "1a", 0.268, 0.4257, 0.6517], ["O", "1a", 0.4284, 0.3245, 0.8258], ["O", "1a", 0.4529, 0.6593, 0.1601], ["O", "1a", 0.4547, 0.9919, 0.4933], ["O", "1a", 0.5373, 0.0055, 0.0043], ["O", "1a", 0.5356, 0.3372, 0.3379], ["O", "1a", 0.5386, 0.6683, 0.6723], ["O", "1a", 0.7182, 0.2842, -0.0061], ["O", "1a", 0.7187, 0.5627, 0.8547], ["O", "1a", 0.7203, 0.6119, 0.3306], ["O", "1a", 0.7198, 0.9017, 0.1857], ["O", "1a", 0.7187, 0.2365, 0.5206], ["O", "1a", 0.7191, 0.9468, 0.6652], ["O", "1a", 0.7566, 0.4339, 0.1648], ["O", "1a", 0.7565, 0.7407, 0.0117], ["O", "1a", 0.7588, 0.0757, 0.3451], ["O", "1a", 0.7583, 0.7672, 0.4993], ["O", "1a", 0.77, 0.1126, 0.8315], ["O", "1a", 0.7705, 0.4021, 0.687], ["O", "1a", 0.9554, 0.4974, 0.5005], ["O", "1a", 0.9535, 0.8312, 0.832], ["O", "1a", 0.9556, 0.1635, 0.1632], ["O", "1a", 1.0526, 0.5004, 0.0011], ["O", "1a", 1.0504, 0.835, 0.336], ["O", "1a", 1.0608, 0.1651, 0.6669]], "relaxed_in": "r²SCAN", "before_relaxation": {"source": "a calculated one from the Alexandria database", "space_group": "P1", "cell": {"a": 5.599, "b": 9.596, "c": 13.614, "alpha": 89.48, "beta": 89.3, "gamma": 89.5}, "sites": [["Sr", "1a", 0, 0, 0], ["Sr", "1a", 0.0002, 0.6653, 0.668], ["Sr", "1a", 0.5039, 0.1702, 0.1718], ["Sr", "1a", 0.5037, 0.5035, 0.504], ["Sr", "1a", 0.5048, 0.8366, 0.8382], ["Sr", "1a", 0.9835, 0.6683, 0.1695], ["Sr", "1a", 0.9857, 0.0002, 0.5018], ["Sr", "1a", 0.9994, 0.3327, 0.3341], ["Ca", "1a", 0.0073, 0.3307, 0.8318], ["Ca", "1a", 0.5121, 0.5104, 0.0118], ["Ca", "1a", 0.5159, 0.8431, 0.3439], ["Ca", "1a", 0.5203, 0.1768, 0.6784], ["Ti", "1a", 0.0004, 0.0016, 0.2523], ["Ti", "1a", 0.0005, 0.6683, 0.4195], ["Ti", "1a", 0.0034, 0.0019, 0.7531], ["Ti", "1a", 0.0037, 0.3347, 0.5871], ["Ti", "1a", 0.4954, 0.1744, 0.9207], ["Ti", "1a", 0.4952, 0.5059, 0.2545], ["Ti", "1a", 0.4949, 0.8368, 0.0894], ["Ti", "1a", 0.4957, 0.1691, 0.4238], ["Ti", "1a", 0.496, 0.501, 0.7574], ["Ti", "1a", 0.4958, 0.8395, 0.5886], ["Ti", "1a", 0.9984, 0.3358, 0.0838], ["Ti", "1a", 0.9983, 0.6651, 0.9194], ["O", "1a", 0.1826, 0.2529, 0.9827], ["O", "1a", 0.1825, 0.5586, 0.8299], ["O", "1a", 0.1945, 0.5809, 0.3229], ["O", "1a", 0.1947, 0.9007, 0.1628], ["O", "1a", 0.1969, 0.2334, 0.4974], ["O", "1a", 0.197, 0.9165, 0.6556], ["O", "1a", 0.2427, 0.0871, 0.3196], ["O", "1a", 0.2432, 0.7282, 0.4993], ["O", "1a", 0.2443, 0.3949, 0.163], ["O", "1a", 0.2442, 0.751, 0.9849], ["O", "1a", 0.2461, 0.0587, 0.833], ["O", "1a", 0.2472, 0.4228, 0.6511], ["O", "1a", 0.4474, 0.3165, 0.8177], ["O", "1a", 0.4629, 0.6525, 0.1535], ["O", "1a", 0.4631, 0.984, 0.4857], ["O", "1a", 0.4751, 0.0142, 0.0133], ["O", "1a", 0.4782, 0.3444, 0.3468], ["O", "1a", 0.4788, 0.6787, 0.6814], ["O", "1a", 0.6824, 0.2805, 0.0012], ["O", "1a", 0.6821, 0.5731, 0.8552], ["O", "1a", 0.6899, 0.6112, 0.3341], ["O", "1a", 0.6902, 0.9069, 0.1863], ["O", "1a", 0.693, 0.2381, 0.5206], ["O", "1a", 0.6931, 0.9463, 0.6666], ["O", "1a", 0.7425, 0.4165, 0.181], ["O", "1a", 0.7419, 0.7686, 0.0053], ["O", "1a", 0.7429, 0.0989, 0.3387], ["O", "1a", 0.7427, 0.75, 0.5136], ["O", "1a", 0.746, 0.0889, 0.8465], ["O", "1a", 0.7471, 0.4302, 0.6764], ["O", "1a", 0.9566, 0.4885, 0.491], ["O", "1a", 0.9581, 0.8214, 0.8231], ["O", "1a", 0.9599, 0.1557, 0.1555], ["O", "1a", 0.9663, 0.5136, 0.0145], ["O", "1a", 0.9748, 0.8436, 0.3453], ["O", "1a", 0.983, 0.1812, 0.6828]]}}, "notes_on_the_results": {"notes": ["The crystal's relaxation moved far from the starting structure.", "Through its 12 O, each Sr shares faces with 2 to 6 Sr, 0 to 4 Ca and 8 Ti, and corners with 4 to 11 Sr and 1 to 8 Ca. Through its 9 to 12 O, each Ca shares faces with 2 to 6 Sr, 0 to 3 Ca and 2 to 8 Ti, edges with 0 to 1 Ca and 0 to 6 Ti, and corners with 8 Sr and 0 to 4 Ca. Through its 6 O, each Ti shares faces with 4 to 6 Sr and 2 to 3 Ca, edges with 0 to 2 Ca, and corners with 6 Ti (Ti–O–Ti 154 to 173°).", "Started from a learned potential's guess instead, DFT ends with 28 of the 60 atoms over 0.15 Å from the places that are given, by up to 0.48 Å for O. That is 17 meV higher for all 60 atoms together.", "Another structure of this formula, one from the Materials Project in space group Pm, is level with the crystal, and has nearly the same volume.", "No moments survive from a start with parallel spins.", "Whether the band gap is direct is left open, since the calculated cell is nearly 3 copies of a smaller one, whose bands it folds together."]}, "run_times": {"relaxation_and_ground_state": ["The learned potential PET-MAD, first guess at the structure, which DFT may not use (60 atoms): 25 s on 4 vCPUs (AMD EPYC).", "r²SCAN single point, 4 runs (60 atoms): from 20 s (16 k-points, spin-polarised) to 90 s (60 k-points) on 16 vCPUs, summing to 3.8 min.", "r²SCAN relaxation, 3 runs (60 atoms): from 40 s (16 k-points, 7 steps) to 67 s (16 k-points, 8 steps) on 16 vCPUs (Intel Xeon), summing to 2.5 min.", "r²SCAN single point with band energies, 2 runs (60 atoms, 16 k-points): 33 s (bands at 14 k-points) and 86 s (bands at 81 k-points) on 16 vCPUs (Intel Xeon).", "Together these used 2.2 vCPU-hours."]}}